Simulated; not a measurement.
{"formula": "Cu5Ge2S7", "space_group": "C2", "property": "relaxed structure and formation energy", "method": {"name": "r²SCAN", "program": "dft", "known_error": "On compounds other than oxides and halides in our tests, it missed measured formation enthalpies by 0.06 eV per atom and volumes by 1.6% on average. Its competing phases and elements may have used any of our builds. Put on one zero, their energies agreed within 0.13 meV per atom in nine of ten, but about one magnetic run in fifty ended in another state."}, "notes": ["A learned potential took the relaxation's first steps, and DFT finished it. No distortion of lower symmetry was looked for, except any that an order of spins or orbitals brings, so the crystal may be unstable against one.", "The hull is built from a list of measured and predicted phases of these elements, in the same method. Most of those were relaxed by a learned potential and then loosely by DFT, which in a few left the potential's cell as it was.", "In our tests the cohesive energies of 22 transition metals missed by 0.4 eV per atom on average, and a compound carries its elements' errors in proportion.", "The states at the Fermi level are averaged over about 0.1 eV.", "A label such as Cu1 counts that element's sites, in the structure's order.", "The formation energy is relative to fcc Cu, diamond Ge and orthorhombic S₈."], "structure": {"cell": {"a": 11.695, "b": 5.296, "c": 8.263, "beta": 98.32}, "sites": [["Cu", "2a", 0, 0, 0], ["Cu", "4c", 0.1433, 0.9862, 0.4313], ["Cu", "4c", 0.2118, 0.4937, 0.1421], ["Ge", "4c", 0.0737, 0.5064, 0.7207], ["S", "2b", 0, 0.2477, 0.5], ["S", "4c", 0.0708, 0.7455, 0.2144], ["S", "4c", 0.1437, 0.2457, 0.925], ["S", "4c", 0.2164, 0.7387, 0.6449]], "relaxed_in": "r²SCAN", "before_relaxation": {"source": "a guess, made by putting other elements into another crystal's structure, and relaxing or resizing it with learned potentials", "space_group": "C2", "cell": {"a": 11.73, "b": 5.281, "c": 8.29, "beta": 98.19}, "sites": [["Cu", "2a", 0, 0, 0], ["Cu", "4c", 0.1424, 0.9855, 0.43], ["Cu", "4c", 0.213, 0.4924, 0.1426], ["Ge", "4c", 0.0737, 0.5059, 0.7209], ["S", "2b", 0, 0.2473, 0.5], ["S", "4c", 0.0705, 0.7434, 0.2136], ["S", "4c", 0.1436, 0.2458, 0.9247], ["S", "4c", 0.2157, 0.7381, 0.6443]]}}, "values": {"formation_energy_eV_per_atom": -0.427, "energy_above_hull_meV_per_atom": 0, "cohesive_energy_eV_per_atom": 3.85, "band_gap_eV": 0.0, "states_at_fermi_level_per_eV_per_atom": 0.4, "unenhanced_sommerfeld_coefficient_mJ_per_K2_per_mol_of_atoms": 0.94, "density_g_per_cm3": 4.51, "volume_Å3_per_atom": 18.09, "magnetic_order": "none", "dimensions_of_bonding": 3, "is_polar": true, "nearest_neighbours_Å": {"Ge–S": 2.24, "Cu–S": 2.26}, "neighbours": {"Cu1, Cu2 and Cu3": "4 S at 2.26 to 2.31 Å [CuS₄ tetrahedron]", "Ge": "4 S (3 at 2.24 and 1 at 2.34 Å) [GeS₄ tetrahedron]", "S1": "2 Cu at 2.31 Å and 2 Ge at 2.34 Å", "S2, S3 and S4": "1 Ge at 2.24 Å and 3 Cu at 2.26 to 2.28 Å"}, "shortest_distances_of_other_pairs_Å": {"Cu–Ge": 3.62, "Cu–Cu": 3.68, "Ge–Ge": 3.8}, "lowest_mixture_of_other_formulas": [{"formula": "Cu3GeS4", "space_group": "I-42m", "share_of_atoms": 0.952, "formation_energy_eV_per_atom": -0.429, "structure_is_from": "Alexandria"}, {"formula": "GeS2", "space_group": "P2_1/c", "share_of_atoms": 0.036, "formation_energy_eV_per_atom": -0.402, "structure_is_from": "the Materials Project"}, {"formula": "Ge", "share_of_atoms": 0.012}], "energy_above_that_mixture_meV_per_atom": -5}, "notes_on_the_results": {"notes": ["Through their 4 S, Cu1 and Cu3 each share corners with 8 Cu (Cu–S–Cu 108 to 111°) and 4 Ge. Through its 4 S, Cu2 shares corners with 7 Cu (Cu–S–Cu 106 to 111°) and 5 Ge. Through its 4 S, Ge shares corners with 11 Cu and 1 Ge (Ge–S–Ge 108°).", "Another structure of this formula, one built by analogy with a form of Cu₅Si₂S₇, in space group Cc, lies 9 meV per atom above the crystal.", "The relaxed crystal is itself among the listed phases, one built by analogy with a form of Cu₅Sn₂S₇.", "No lower state came from starting with parallel spins."]}, "run_times": {"relaxation_and_ground_state": ["The learned potential PET-MAD, first guess at the structure, which DFT may not use (14 atoms): 10 s on 4 vCPUs (AMD EPYC).", "r²SCAN single point, 2 runs (14 atoms): 22 s (36 k-points, spin-polarised) and 27 s (162 k-points, light settings) on 4 vCPUs (AMD EPYC).", "r²SCAN single point, 3 runs (14 atoms): from 17 s (162 k-points, spin-polarised, light settings) to 22 s (400 k-points) on 16 vCPUs (AMD EPYC), summing to 58 s.", "r²SCAN relaxation (14 atoms, 180 k-points, 4 steps): 22 s on 16 vCPUs (AMD EPYC).", "r²SCAN single point with band energies (14 atoms, 200 k-points, bands at 239 k-points): 33 s on 16 vCPUs (AMD EPYC).", "Together these used 34 vCPU-minutes."]}}